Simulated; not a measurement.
{"formula": "CaVSbO6", "space_group": "P-31c", "property": "Bader charges", "method": {"name": "r²SCAN, with Bader's analysis of the density", "program": "our DFT code", "known_error": "In our tests on over 100 crystals, our DFT code's and VASP's mean charges of an element differed by 0.01 e in the median, and by about 0.3 e at most, in perchlorates, where our DFT code's match a calculation with all the electrons."}, "notes": ["A Bader charge is not an oxidation state: in a salt it's usually smaller, and in an alloy it also counts how the atoms share the space.", "Our own script averages the atoms' charges, and gives any maximum of the density on a bond between two like atoms of a non-metal or metalloid to those atoms.", "The values leave out spin–orbit coupling.", "The remaining notes are on the crystal's structure and ground state.", "In our tests on thirteen oxides of pentavalent V, the gap in r²SCAN was from 13% narrower than the measured one to 30% wider, and more often wider."], "structure": {"cell": {"a": 5.121, "c": 9.995}, "sites": [["Ca", "2b", 0, 0, 0], ["V", "2c", "1/3", "2/3", 0.25], ["Sb", "2d", "2/3", "1/3", 0.25], ["O", "12i", 0.0143, 0.3825, 0.1435]], "relaxed_in": "r²SCAN", "starting_structure": "a calculated one from the Alexandria database"}, "values": {"mean_charges_e": {"Ca": 1.68, "V": 2.39, "Sb": 3.07, "O": -1.19}, "mean_basin_volumes_Å3": {"Ca": 12.4, "V": 6.2, "Sb": 9.0, "O": 14.3}}, "ground_state": {"method": "r²SCAN", "program": "our DFT code", "energy_above_hull_meV_per_atom": 87, "magnetic_order": "none"}, "run_times": {"this_property": ["Our DFT code, r²SCAN single point with Bader charges (18 atoms, 256 k-points): 23 s on 4 vCPUs (AMD EPYC)."]}}